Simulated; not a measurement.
{"formula": "Ba2MgC6O6N6", "space_group": "R-3", "property": "point defect", "of": {"defect": "La on Ba's site"}, "method": {"name": "HSE06 supercell at one k-point, with the atoms held where r²SCAN left them after a search in PBEsol, and corrected for its size", "program": "VASP 6.6.1, with our DFT code for the band gap and the permittivities, and pydefect 0.10.1 for the correction"}, "notes": ["Charges from +1 to −1 were calculated, in a supercell of 84 atoms whose images lie 9.9 Å apart. There, at one mean-value k-point, away from Γ, VASP relaxed eleven defect structures with PBEsol, and then, with r²SCAN, the best at each charge that the defect held. A relaxation stops, often at its first step in the second functional, once it is predicted to gain under 4 meV more in the first or 8 meV in the second, and that gain is counted. One that runs out of steps may have up to 50 meV left. The size correction (after Kumagai and Oba) uses a static permittivity of 6.9 to 8.7 by axis.", "Where La has a partly filled d or f shell, its levels are less sure, since its structures and spins come from semilocal functionals, and a hybrid too can misplace such a shell.", "This La has its usual valence at a charge of +1, so at −1 the last electrons may be trapped on the host's atoms beside it. Only the nearest neighbours are listed, so longer bonds may be left out.", "The remaining notes are on the crystal's structure and ground state.", "The gap in r²SCAN is typically 20 to 30% too narrow, by our tests."], "caution": "Some of these results are doubtful; see the notes after them.", "values": {"host_band_gap_eV": 5.69, "stable_charges": null, "transition_levels": [{"charges": "+1/-1", "above_valence_band_eV": null, "below_conduction_band_eV": null}]}, "structure": {"cell": {"a": 6.986, "c": 16.975}, "sites": [["Ba", "6c", 0, 0, 0.216], ["Mg", "3a", 0, 0, 0], ["C", "18f", 0.0583, 0.2121, 0.5896], ["O", "18f", 0.0265, 0.7772, 0.0778], ["N", "18f", 0.0595, 0.219, 0.4101]], "relaxed_in": "r²SCAN", "starting_structure": "a measured one from the Crystallography Open Database"}, "ground_state": {"method": "r²SCAN", "program": "our DFT code", "energy_above_hull_meV_per_atom": 2, "magnetic_order": "none"}, "notes_on_the_results": {"notes": ["VASP then ran HSE06 on three of the defect's structures and on the perfect cell, with the atoms held. Those are the states that were stable in r²SCAN or might become so, with any other spin that lay lowest in PBEsol but that neither of the two could hold, and the hybrid hasn't tested any other charge. The valence-band top is the perfect cell's highest level, moved by r²SCAN's step from its k-point to the true top, and the gap of 5.7 eV is HSE06's by our DFT code.", "The study in r²SCAN has these doubts. At a charge of 0 the electron settles on La, whose empty 4f levels r²SCAN puts too low, so that charge's energy and levels aren't settled. The hybrid ran only on its structures, so a level beside a charge of 0 isn't settled here either.", "As the Fermi level rises through the gap, the defect's charge seems to go from +1 to −1. (+1/−1) isn't settled: at a charge of 0, the study in r²SCAN, with self-interaction taken out, traps its electron, and the hybrid binds it less than that study does, and by under 0.6 eV if at all, on a structure from that study. Whatever that state's energy, the charges +1 and −1 cross 4.99 eV above the valence-band top and 0.71 eV below the conduction-band bottom, so the donor level is at least that deep. The charge of −1 may not be stable at all, since the state at a charge of 0 may lie lower.", "Counting from the valence-band top, the study from r²SCAN's energies, in the same gap, has (+1/0) at 3.90 eV. That study's energy at a charge of 0 isn't plain r²SCAN's, whose self-interaction tends to spread a carrier. The trapped electron's energy is taken from its orbital, as calculated in the same structure without that carrier. Not all of that study's levels are settled.", "At a charge of +1, it has 6 O at 2.61 to 2.82 Å, 3 N at 2.75 Å and 3 C at 3.24 Å, where Ba had 3 N at 2.82 Å, 6 O at 2.87 to 2.93 Å and 3 C at 3.32 Å. At a charge of −1, it has 4 C at 2.43 to 3.30 Å, 5 N at 2.62 to 2.81 Å and 3 O at 2.67 to 2.88 Å, where Ba had 3 N at 2.82 Å, 6 O at 2.87 to 2.93 Å and 3 C at 3.32 Å (of which 3 O are now 3.44 to 3.63 Å away), and lies 0.8 Å off the site.", "With self-interaction taken out, the study in r²SCAN traps an electron 1.79 eV from the conduction-band bottom, at a charge of 0. Methods can differ by half an eV or more on such a carrier, even on one structure.", "These further numbers aren't settled. A state at a charge of 0 isn't counted, since a carrier is bound less than in r²SCAN with its self-interaction taken out. If it is counted, then by HSE06's own states, at +1, 0 and −1, the metastable (+1/0) lies 0.15 eV below the conduction-band bottom.", "No starting structure put a second electron into the first one's distortion, so a state with two may lie lower than any here, which would deepen its level or add one.", "HSE06 often makes so wide a gap too narrow, by a few tenths of an eV or, in the widest, by over 2 eV, so levels may lie further from one edge or both than is given, and one just inside the true gap may be missed."], "on_the_method": {"known_error": "Twenty donors' levels were 0.13 eV from measured ones on average, but the eight deeper than 0.1 eV were 0.3 off and the worst 1.2."}}, "run_times": {"this_property": ["Our DFT code, r²SCAN single point (21 atoms, 50 k-points): 9 s on 4 vCPUs (AMD EPYC).", "Our DFT code, HSE06 single point with band energies (21 atoms, 3×3×3 k-mesh, bands at 2 k-points): 35 s on 16 vCPUs (AMD EPYC).", "Our DFT code, r²SCAN single point with band energies (21 atoms, 98 k-points, bands at 4 k-points): 12 s on 4 vCPUs (AMD EPYC).", "Our DFT code, r²SCAN DFPT Γ-point phonons, permittivity and Born charges with their ground state (21 atoms, 50 k-points, further k-points of its own for the field's response): 28 s on 16 vCPUs (AMD EPYC).", "pydefect, finite-size charge corrections, 18 runs: 2 to 4 s each on 4 vCPUs, summing to 46 s.", "Its runs, timed or not, include those on the perfect crystal, and the semilocal search for the defect's structures."]}}